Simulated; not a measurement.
{"series": "Fluorite oxides with 4 La on cation sites, 2 Si on cation sites and 2 anion vacancies, in a cell of 32 formula units, stress-free", "what_changes": "the host", "about": "These values are gathered from the members' own records, and the series may have further members that aren't given here. A pair of members is compared in the methods that have both. The methods disagree on it if two put it in opposite orders, each by more than any stated margin, and it's otherwise too close to tell if one is within that margin. Signs are counted likewise. A percentage is null where the mean size is within the margin. Agreement between methods doesn't show that they're right.", "quantities": [{"quantity": "the monoclinic (P2₁/c) phase's energy over the polar phase's, in meV per formula unit", "methods_and_checks": ["DFT, from structures that the learned potential PET-MAD proposed. Each semilocal functional has its own relaxations, and any other method is a single point on those of r²SCAN+rVV10. The nearest checks against measurements follow, for r²SCAN+rVV10. The tetragonal phase's energy over the monoclinic's at 0 K, against the heats of that change in hot HfO2 and ZrO2: 28% too high on 2 values (mark 30%); the change is 98% off. This missed our marks. Whether the dopants with which one lab found a high remanent polarisation (Y, La, Sr, Ba, Nd, Sm and Er) favour polar over monoclinic HfO2, at 6.25%, more than those with a low one (Al, Ga, In, Mg, Co and Ni): 42 of 42 pairs go the right way. This met our marks. The order within either group wasn't tested. Which way HfO2's phases move with more Y, Sr, Ba, Mg or Ce, against experiment: 5 of 6 go the right way. This met our marks. The wrong one is Mg's."], "members": [{"member": "Hf0.5Zr0.5O2", "r²SCAN+rVV10": 21.1, "r²SCAN": 9.1, "PBEsol": 6.1, "LDA": 16.1, "HSE06": -1.4}, {"member": "HfO2", "note": "Its own record lists a doubt. Of two searches for the stress-free monoclinic phase, before any neutral vacancy was added, the less distorted cell was kept, which lay 19% of the way to another phase or variant. The other, at 26%, was 3 meV per formula unit lower in r²SCAN+rVV10.", "r²SCAN+rVV10": 23.9, "r²SCAN": 8.1, "PBEsol": 3.1, "LDA": 15.4, "HSE06": -3.3}, {"member": "ZrO2", "note": "The polar phase isn't kept in r²SCAN. Its own record lists a doubt. The cell that is listed as the polar phase is strongly distorted, and lies 26% of the way to the tetragonal phase.", "PBEsol": 1.3, "LDA": 11.4, "HSE06": -3.4}]}, {"quantity": "the tetragonal (P4₂/nmc) phase's energy over the polar phase's, in meV per formula unit", "methods_and_checks": ["DFT, from structures that the learned potential PET-MAD proposed. Each semilocal functional has its own relaxations, and any other method is a single point on those of r²SCAN+rVV10. The nearest checks against measurements follow, for r²SCAN+rVV10. The tetragonal phase's energy over the monoclinic's at 0 K, against the heats of that change in hot HfO2 and ZrO2: 28% too high on 2 values (mark 30%); the change is 98% off. This missed our marks. Whether the dopants with which one lab found a high remanent polarisation (Y, La, Sr, Ba, Nd, Sm and Er) favour polar over monoclinic HfO2, at 6.25%, more than those with a low one (Al, Ga, In, Mg, Co and Ni): 42 of 42 pairs go the right way. This met our marks. The order within either group wasn't tested. Which way HfO2's phases move with more Y, Sr, Ba, Mg or Ce, against experiment: 5 of 6 go the right way. This met our marks. The wrong one is Mg's."], "members": [{"member": "Hf0.5Zr0.5O2", "note": "Its own record lists a doubt. The cell that is listed as tetragonal is so only on average. It has distorted with the cell's own period, and only 41% of the Hf and Zr that could have eight bonds keep them. An undistorted tetragonal phase would lie higher.", "r²SCAN+rVV10": -48.7, "r²SCAN": -43.1, "PBEsol": -51.1, "LDA": -62.7, "HSE06": -49.6}, {"member": "HfO2", "note": "Its own record lists a doubt. The cell that is listed as tetragonal is so only on average. It has distorted with the cell's own period, and only 46% of the Hf and Zr that could have eight bonds keep them. An undistorted tetragonal phase would lie higher.", "r²SCAN+rVV10": -46.6, "r²SCAN": -45.2, "PBEsol": -49.7, "LDA": -57.2, "HSE06": -53.9}, {"member": "ZrO2", "note": "The polar phase isn't kept in r²SCAN. Its own record lists a doubt. The cell that is listed as the polar phase is strongly distorted, and lies 26% of the way to the tetragonal phase. The cell that is listed as tetragonal is so only on average. It has distorted with the cell's own period, and only 46% of the Hf and Zr that could have eight bonds keep them. An undistorted tetragonal phase would lie higher.", "PBEsol": -69.7, "LDA": -85.6, "HSE06": -61.4}]}, {"quantity": "the polar phase's gap, in eV", "methods_and_checks": ["DFT, from structures that the learned potential PET-MAD proposed. Each semilocal functional has its own relaxations, and any other method is a single point on those of r²SCAN+rVV10. The gap counts a defect's level. The nearest checks against measurements follow. The HSE06 gap, against a film of Hf0.5Zr0.5O2: 6% too high on 1 value (mark 10%). This met our marks."], "members": [{"member": "Hf0.5Zr0.5O2", "r²SCAN+rVV10": 4.18, "r²SCAN": 4.24, "PBEsol": 3.69, "LDA": 3.63, "HSE06": 5.31}, {"member": "HfO2", "r²SCAN+rVV10": 4.62, "r²SCAN": 4.66, "PBEsol": 4.09, "LDA": 4.05, "HSE06": 5.78}, {"member": "ZrO2", "note": "The polar phase isn't kept in r²SCAN. Its own record lists a doubt. The cell that is listed as the polar phase is strongly distorted, and lies 26% of the way to the tetragonal phase.", "r²SCAN+rVV10": 4.13, "PBEsol": 3.67, "LDA": 3.62, "HSE06": 5.24}], "agreement": {"margin": 0.03, "all methods": {"on_each_member's_sign": {"agree": 3, "disagree": 0}, "on_each_pair's_order": {"agree": 2, "disagree": 0, "too_close_to_tell": 1}}, "PBEsol against r²SCAN+rVV10": {"on_each_member's_sign": {"agree": 3, "disagree": 0}, "on_each_pair's_order": {"agree": 2, "disagree": 0, "too_close_to_tell": 1}, "mean_difference": -0.493, "mean_absolute_difference_as_percent_of_the_mean_size": 11.4, "mean_absolute_difference_in_changes_between_members_as_percent_of_their_mean_size": 14.3}, "LDA against r²SCAN+rVV10": {"on_each_member's_sign": {"agree": 3, "disagree": 0}, "on_each_pair's_order": {"agree": 2, "disagree": 0, "too_close_to_tell": 1}, "mean_difference": -0.543, "mean_absolute_difference_as_percent_of_the_mean_size": 12.6, "mean_absolute_difference_in_changes_between_members_as_percent_of_their_mean_size": 12.2}, "HSE06 against r²SCAN+rVV10": {"on_each_member's_sign": {"agree": 3, "disagree": 0}, "on_each_pair's_order": {"agree": 3, "disagree": 0}, "mean_difference": 1.13, "mean_absolute_difference_as_percent_of_the_mean_size": 26.3, "mean_absolute_difference_in_changes_between_members_as_percent_of_their_mean_size": 10.2}, "r²SCAN against r²SCAN+rVV10": {"on_each_member's_sign": {"agree": 2, "disagree": 0}, "on_each_pair's_order": {"agree": 1, "disagree": 0}, "mean_difference": 0.05, "mean_absolute_difference_as_percent_of_the_mean_size": 1.1, "mean_absolute_difference_in_changes_between_members_as_percent_of_their_mean_size": 4.5}}}]}